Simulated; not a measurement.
{"formula": "Ba3Gd2O7", "space_group": "I4/mmm", "property": "magnetic ordering temperature, exchange couplings and magnons", "method": {"name": "r²SCAN linear response, with a classical Monte Carlo", "program": "The DFT code and UppASD 6.0.2"}, "notes": ["These values belong to the calculated collinear order, which may well not be the real one, and another order would have others.", "The spins are turned slightly, with all the electrons free to relax, and the energy is mapped on E = −Σ J e·e over pairs of unit vectors, so a positive J favours parallel spins.", "The Curie–Weiss temperature is much rougher than an ordering temperature, and can have the wrong sign where couplings compete.", "A coupling's neighbours are the number of such pairs that an atom of its first site has, on average.", "An element's sites are numbered as they come in the structure.", "The remaining notes are on the crystal's structure and ground state.", "Without a U, r²SCAN can turn an insulating oxide or halide with moments into a metal.", "r²SCAN can give a metal moments that are too large, or that the real one lacks, and can choose the wrong order."], "caution": "Some of these results are doubtful; see the notes after them.", "structure": {"cell": {"a": 4.403, "c": 22.027}, "sites": [["Ba", "2a", 0, 0, 0], ["Ba", "4e", 0, 0, 0.1847], ["Gd", "4e", 0, 0, 0.4002], ["O", "2b", 0, 0, 0.5], ["O", "4e", 0, 0, 0.2999], ["O", "8g", 0, 0.5, 0.0982]], "relaxed_in": "r²SCAN", "starting_structure": "a calculated one from the Alexandria database"}, "values": {"curie_temperature_K": 285, "mean_field_temperature_K": 413, "curie_weiss_temperature_K": 413, "model_keeps_the_order": true, "magnon_bandwidth_meV": 60, "spin_wave_stiffness_meV_Å2": 119, "exchange_stiffness_pJ_per_m": 2.7, "mean_spins_with_what_they_induce_μB": {"Gd": 6.0}, "chief_couplings": [{"pair": "Gd–Gd", "distance_Å": 4.4, "neighbours": 1, "J_meV": 35.9}, {"pair": "Gd–Gd", "distance_Å": 4.4, "neighbours": 4, "J_meV": 12.6}, {"pair": "Gd–Gd", "distance_Å": 7.31, "neighbours": 4, "J_meV": 0.19}, {"pair": "Gd–Gd", "distance_Å": 8.81, "neighbours": 4, "J_meV": 3.8}, {"pair": "Gd–Gd", "distance_Å": 13.21, "neighbours": 4, "J_meV": 0.9}, {"pair": "Gd–Gd", "distance_Å": 13.21, "neighbours": 4, "J_meV": 0.0}]}, "ground_state": {"method": "r²SCAN", "program": "dft", "energy_above_hull_meV_per_atom": 100, "magnetic_order": "ferromagnetic", "kind_of_order_is_decided_in_this_method": false}, "notes_on_the_results": {"notes": ["An oxide or a halide without a gap is often a false metal, whose couplings can be far from the real crystal's.", "In this calculation it is a metal. The moments on O1 (0.31 μB), O2 (0.23 μB) and O3 (0.18 μB) count as induced, and not as spins. Induced moments are by Hirshfeld's partitioning.", "All of one atom's couplings add up to: Gd +107 meV. The model fades them out between 12 and 24 Å, and each sum is of the faded ones, though the chief couplings are given whole.", "In the model this order is stable against every small turn, so no spiral, canting or other order lies lower.", "The magnons are from linear spin-wave theory without anisotropy. Their stiffness is the geometric mean of three principal values that run from 29 to 240 meV Å². The higher magnons would be broadened by the electrons' spin flips.", "The response is on a k-mesh of 512 points, with a smearing of 0.1 eV.", "A metal's distant couplings converge slowly. In our test on 142 metals of up to 16 atoms, by the force theorem, a k-mesh 1.5 times as fine, with the couplings faded out by 36 Å, changed the mean-field temperature by a median 1%. It changed those stiffnesses and magnon speeds that we would give as values by a median 3%, and one in ten by over 14%, and it reversed the order's stability against small turns in 9 of the metals.", "The remaining notes are on the crystal's structure and ground state.", "The magnetic order is undecided, since the lowest states are too close to rank with confidence."]}, "run_times": {"this_property": ["r²SCAN single point (12 atoms, 72 k-points, spin-polarised, light settings): 12 s on 4 vCPUs (AMD EPYC).", "r²SCAN single point with exchange couplings (12 atoms, 512 k-points, spin-polarised): 11 min on 4 vCPUs (Intel Xeon).", "UppASD, classical Heisenberg Monte Carlo temperature scan with the model's ground state and spin waves (2 spins and 548 couplings per cell, supercells of some thousands of spins): 6.4 min on 2 vCPUs (AMD EPYC).", "Together these used 58 vCPU-minutes."]}}